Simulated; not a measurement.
{"formula": "Mg2ScSbO6", "space_group": "R3", "property": "electronic permittivity and Born charges", "method": {"name": "HSE06 perturbation theory, with the ions held, on the structure from r²SCAN", "program": "dft", "known_error": "In our tests of HSE06 on 19 crystals without moments, the electronic permittivity was typically 2% from the measured one, and at worst 35% too low."}, "notes": ["The indices and the reflectance, at normal incidence, hold well below the gap and above the vibrations, and the polarisability is by Clausius and Mossotti's relation. A single permittivity is a mean over directions, and the single index and the reflectance follow from the mean electronic permittivity. The principal indices are listed lowest first, and the birefringence is their spread.", "Tensors have x along a and y in the plane of a and b, and a Born tensor is that of the atom at its site's listed position, with a row for each direction of the field. An element's sites are numbered in the structure's order.", "The structure's stability wasn't tested in HSE06.", "The values leave out spin–orbit coupling.", "The remaining notes are on the crystal's structure and ground state.", "The gap in r²SCAN is typically 20 to 30% too narrow, by our tests."], "structure": {"cell": {"a": 5.205, "c": 14.033}, "sites": [["Mg", "3a", 0, 0, 0], ["Mg", "3a", 0, 0, 0.4952], ["Sc", "3a", 0, 0, 0.2098], ["Sb", "3a", 0, 0, 0.7025], ["O", "9b", 0.0339, 0.3464, 0.7706], ["O", "9b", 0.041, 0.6709, 0.275]], "relaxed_in": "r²SCAN", "starting_structure": "a calculated one from the Alexandria database"}, "values": {"electronic_permittivity": 3.52, "refractive_index": 1.88, "principal_refractive_indices": [1.868, 1.88, 1.88], "birefringence": 0.012, "reflectance_below_the_gap": 0.093, "electronic_polarisability_Å3_per_formula_unit": 12.0, "electronic_permittivity_tensor": [[3.53, 0, 0], [0, 3.53, 0], [0, 0, 3.49]], "born_charges_e": [{"site": "Mg1", "mean": 2.04, "tensor": [[2.14, -0.11, 0], [0.11, 2.14, 0], [0, 0, 1.85]]}, {"site": "Mg2", "mean": 2.1, "tensor": [[2.08, 0.17, 0], [-0.17, 2.08, 0], [0, 0, 2.14]]}, {"site": "Sc", "mean": 3.94, "tensor": [[3.95, -0.52, 0], [0.52, 3.95, 0], [0, 0, 3.92]]}, {"site": "Sb", "mean": 4.78, "tensor": [[4.75, 0.47, 0], [-0.47, 4.75, 0], [0, 0, 4.83]]}, {"site": "O1", "mean": -2.12, "tensor": [[-1.84, 0.01, 0.15], [-0.01, -2.38, -0.6], [0.18, -0.63, -2.13]]}, {"site": "O2", "mean": -2.17, "tensor": [[-2.38, 0.34, -0.54], [0.37, -2.01, 0.43], [-0.5, 0.52, -2.12]]}]}, "ground_state": {"method": "r²SCAN", "program": "dft", "energy_above_hull_meV_per_atom": 0, "magnetic_order": "none"}, "run_times": {"this_property": ["HSE06 single point (10 atoms, 25 k-points): 6 s on 16 vCPUs (AMD EPYC).", "HSE06 DFPT permittivity and Born charges with their ground state (10 atoms, 25 k-points, further k-points of its own for the field's response): 25 s on 16 vCPUs (AMD EPYC).", "Together these used 8.3 vCPU-minutes."]}}